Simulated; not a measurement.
{"film": "amorphous In–Ga oxide (In:Ga = 1:5)", "defect": "one added F", "series": "Added F atoms in amorphous In–Ga oxide (In:Ga = 1:5), from site to site", "method": "Plane-wave PAW DFT in our DFT code, at the one k-point (¼, ¼, ¼) and at the film's own fixed lattice. r²SCAN found the structures, with the middle of a smooth cutoff at 330 eV in the searches and then at 540 eV. HSE06, DD-PBE0 and HISS are single points at those structures, at 510 eV. DD-PBE0 has 1/ε∞ = 0.298 of exact exchange, by the film's calculated ε∞, and HISS is a double range-separated hybrid. An even number of electrons was relaxed without spin, and then tested for a lower magnetic state in r²SCAN, but not in the hybrids. \"HSE06, relaxed\" is no single point, but has each structure converged again in HSE06. At each charge DFT relaxed starting structures about the site. Where a first round of those gave a form of the wanted sort, with an even number of electrons, a learned potential proposed more. The lowest form of that sort was taken, which needn't be the lowest in the cell. Where hops were searched, it then settled, step by step, into any lower minimum that it reaches with its charge kept, either over less than 0.2 eV or, if that minimum is no hop away, by a way no higher than its lowest hop. The film wasn't annealed about it. Only the ion F⁻ was searched, between the film's atoms or in the place of an O that it pushes out. The first starts lay within about 3.5 Å of the chosen O, and were followed wherever they relaxed to. A formation energy has the Fermi level at the same method's conduction edge, counts F from ½F₂ at rest, and has Kumagai and Oba's correction for a charge's images. The edges are from a 2×2×2 mesh through Γ. Electrons that spread over more than a quarter of the atoms are the band's, and give no value. Atoms' charges and spins, lengths and harmonic wavenumbers are r²SCAN's, the last with all but the defect's own atoms held. A free energy adds the ideal gases, those atoms' modes and an O₂'s spin states, less the chosen O's three modes for each O of the film that those atoms include or replace, and no other change in the film's vibrations or edges. To see whether the glass itself had relaxed, each of r²SCAN's forms was undone and relaxed, which can miss a gain. A form one hop away wasn't, and may include one. It's the end of a hop that was recorded, and others may end lower. In, Ga and Zn count as bonded to O, F or N within 2.65, 2.35 and 2.5 Å, and to Cl within 0.35 more. Two anions are bonded within 2.1 Å, or 2.3 with Cl. A metal's count of O leaves out an added O₂. Its bond to O is broken or made if it passes that length by 0.15 Å on both sides. Coordinates are in Å from the middle of the defect's anions, or from the O that has most of a lone hole, as are a form's distances to the chosen site and to other forms. The film's change leaves out any atom that is added or taken out, with its bonds.", "film's_making": "The film is modelled by 8 cubic, periodic and stoichiometric cells of 180 atoms, with no surface and no hydrogen of their own. A learned potential cooled each from a melt, at 10 K/ps from 1,900 to 700 K, at no pressure. r²SCAN relaxed the cells to zero pressure, though a cube keeps a shear stress of about 1 GPa, and aged them: it put a vacancy (neutral, and +2) or a proton at each O, or a hydride beside each metal atom, relaxed, undid that and relaxed again, and kept any form that was over 0.04 eV lower with no O–O or metal–metal bond. A wider search can still find lower ones. A sputtered or ALD film isn't made so, and its structure may differ.", "known_errors": "At 30 sites of ten such defects in three compositions, r²SCAN's search was repeated with up to twice the starts and other random shakes. Of their 55 forms, 51 kept their energy within 0.05 eV. The other four differed by 0.3 to 0.5 eV (20 to 35% of r²SCAN's mean gap), two each way, so a search can miss a lower form. In cells four times as large, relaxed again in r²SCAN at the lower cutoff and with no new search, 55 formation energies moved by 0.13 eV, and 39 levels by 0.12 (root mean squares; both about 9% of that gap). Those of charged added O, of two holes and of two trapped electrons moved by up to 0.5. At the same structures, 16 r²SCAN levels differed in VASP by 0.04 eV, and 47 formation energies by 0.08 (root mean squares; 3 and 6% of that gap).", "lab_check": "No energy or level of this defect in an amorphous film was compared with a measurement, so those and their trends with composition are unchecked. In crystals, the enthalpies of making ZnF₂ and GaF₃ from their metals' oxides and F₂, with O₂ given off, were compared with measured ones, at 298 K and with r²SCAN's harmonic modes. HSE06's were 2.5% off (0.05 eV for each F; a root mean square), within our bar of 0.2 eV, r²SCAN's and DD-PBE0's 3%, and HISS's 6%. HSE06's gap of amorphous InGaZnO₄ is 21% under measured ones, and DD-PBE0's and HISS's are 8 to 9% over.", "cell": {"atoms": "In12 Ga60 O108", "side_Å": 12.94, "film's_density_g/cm³": 5.5}, "site": "cell 7, site 85, an O that was chosen at random, apart from its cell's others", "cell's_gap_eV": {"r²SCAN": 2.04, "HSE06": 3.14, "DD-PBE0": 4.32, "HISS": 4.13, "HSE06, relaxed": 3.17}, "calculated_static_permittivity_in_the_correction": 11.8, "charges": [{"charge": "−1", "starting_structures": "45", "it_is": "a fluoride ion", "its_anions": [{"atom": "F", "its_metals_(and_how_many_O_each_has)": "Ga at 1.98 Å (4 O), Ga at 2.01 Å (4 O)", "Bader_charge_e": -0.8}], "from_the_chosen_site_Å": 2.42, "film's_change": {"furthest_move": "O by 0.45 Å"}, "atoms_within_3.5_Å_xyz": "F 0.00 0.00 0.00; Ga 0.02 -1.84 -0.73; Ga 1.45 0.89 1.06; O -0.03 0.88 2.39; O 0.76 -0.92 -2.28; O -0.88 -2.28 0.86; O 2.66 -0.27 0.16; O 1.44 2.39 -0.15; O -0.68 1.94 -2.14; Ga -0.27 2.90 -0.65; O -1.66 2.47 0.60; Ga 2.57 -0.47 -1.77; O 1.58 -2.73 -0.27; Ga 0.18 0.62 -3.19; O -2.97 0.35 1.29; Ga -2.55 -1.53 1.33; Ga -1.81 1.33 2.41; Ga -0.01 -2.27 2.52; O -2.99 -1.57 -0.52", "its_own_atoms'_wavenumbers_cm⁻¹": [380, 277, 252], "formation_energy_eV": {"r²SCAN": -3.29, "HSE06": -3.27, "DD-PBE0": -3.82, "HISS": -3.85, "HSE06, relaxed": -3.3}, "of_which_the_images'_correction_in_r²SCAN_eV": 0.12, "to_add_for_a_free_energy_eV": {"against": "1 bar of F₂", "100 °C": 0.33, "250 °C": 0.46}}], "note_on_the_runs": "A run of rough relaxations has up to four, with the time of all and the steps of the longest.", "run_times": ["rough r²SCAN relaxations of a search, in our DFT code, 13 runs (180 to 181 atoms): 65 to 1,438 s each on 4 vCPUs (AMD EPYC, Intel Xeon).", "relaxations with a learned potential, and not DFT (181 atoms): 6 s on one shared H100.", "r²SCAN relaxation and single point, in our DFT code (181 atoms): 230 s on 8 vCPUs (AMD EPYC).", "single points in HSE06, DD-PBE0, HISS, with the search for lower states, in our DFT code (181 atoms): 40 s on one H100.", "HSE06 relaxation and single point, in our DFT code (181 atoms): 22 s on one H100.", "r²SCAN force constants by finite differences, in our DFT code, 2 runs (180 to 181 atoms): 276 to 452 s each on 8 vCPUs (Intel Xeon).", "the molecule F₂ in each method, with its modes, in our DFT code (2 atoms): 280 s on 8 vCPUs (Intel Xeon).", "rough r²SCAN relaxations of a search, in our DFT code (180 atoms): 9 s on one H200.", "r²SCAN relaxation and single point, in our DFT code (180 atoms): 15 s on one H200.", "single points in HSE06, DD-PBE0, HISS, with the search for lower states, in our DFT code (180 atoms): 36 s on one H200.", "HSE06 relaxation and single point, in our DFT code (180 atoms): 20 s on one H200.", "single points in r²SCAN, HSE06, DD-PBE0, HISS, with the search for lower states, in our DFT code (180 atoms): 120 s on one H200.", "single points in HSE06, with the search for lower states, in our DFT code (180 atoms): 35 s on one H200."]}